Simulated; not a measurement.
{"formula": "K3Ce2PuSe6", "space_group": "C2/m", "property": "magnetic ordering temperature, exchange couplings and magnons", "method": {"name": "r²SCAN+rVV10 fit to collinear orders' energies, with a classical Monte Carlo", "program": "The DFT code and UppASD 6.0.2", "known_error": "Our tests had too few crystals with such spins to give its error."}, "notes": ["These values belong to the calculated collinear order, which may well not be the real one, and another order would have others.", "The Curie–Weiss temperature is much rougher than an ordering temperature, and can have the wrong sign where couplings compete.", "The remaining notes are on the crystal's structure and ground state.", "r²SCAN leaves the 4f electron of trivalent Ce at the Fermi level, which can make an insulator a metal. A partly filled 4f shell has several states in r²SCAN, and a calculation can end in one that is up to 0.1 eV per atom above the lowest.", "A partly filled 5f shell has several states in r²SCAN, and a calculation can end in one that is up to 0.1 eV per atom above the lowest, with another gap and another ranking of the magnetic orders.", "r²SCAN puts the filled 5f levels of plutonium too high and the empty ones too low, so the real gap may be much wider than r²SCAN's.", "r²SCAN+rVV10 can choose the wrong magnetic order, or give one to a crystal that really has none."], "caution": "Some of these results are doubtful; see the notes after them.", "structure": {"cell": {"a": 7.535, "b": 13.013, "c": 7.934, "beta": 108.44}, "sites": [["K", "2a", 0, 0, 0], ["K", "4g", 0, 0.3323, 0], ["Ce", "4h", 0, 0.1665, 0.5], ["Pu", "2d", 0, 0.5, 0.5], ["Se", "4i", 0.2414, 0, 0.7129], ["Se", "8j", 0.2356, 0.3355, 0.7125]], "relaxed_in": "r²SCAN+rVV10", "starting_structure": "a calculated one from the Alexandria database"}, "values": {"curie_temperature_K": null}, "ground_state": {"method": "r²SCAN+rVV10", "program": "dft", "energy_above_hull_meV_per_atom": 0, "magnetic_order": "ferromagnetic", "kind_of_order_is_decided_in_this_method": false}, "notes_on_the_results": {"notes": ["The fit is too poor for any of the figures below to be given as a value. Such a misfit comes from couplings of more than two spins, from orbitals that are filled differently in different orders, or from longer couplings than could be fitted.", "The couplings are from the energies of collinear orders, with the relaxed crystal held. 23 runs were made, in cells of up to 24 atoms, of which 5 are left out, for moments that changed their sizes or directions. The k-meshes have 30 to 60 points.", "They are fitted to E = −Σ J e·e over pairs of unit vectors, so a positive J favours parallel spins. There are 8 couplings, out to 7.9 Å, which take in those of longer bonds. Of the couplings, 7 are too small to tell from none, and taken as none. The fit has no separate term for 4 bonds within that reach, the shortest at 7.54 Å, so their couplings are either missing or taken in by others. The fit misses the energies by 25 meV per spin, where those energies span 140 meV per spin. The spins are Ce 1.0 and Pu 5.0 μB, by the orders' net moments. Spin–orbit coupling is left out, and the functional describes the f moments of Ce and Pu badly, so what follows may be far from the truth.", "The chief couplings in meV, each with the first atom's number of such neighbours: Ce–Pu +43.2 (1 at 4.34 Å).", "All of one atom's couplings add up to: Ce +43.2, Pu +86.4 meV.", "In the model this order is stable against every small turn, so no spiral, canting or other order lies lower.", "In a classical Monte Carlo (UppASD) it is disordered even at a twenty-fifth of the 236 K of mean field, so no ordering temperature or magnons are given. Its couplings of over a twentieth of the strongest join the spins only into small groups. The Curie–Weiss temperature is +124 K for these classical spins.", "With the same couplings, quantum spins that all had one S would have mean-field and Curie–Weiss temperatures (S + 1)/S times as large as these classical ones. But the model's moments differ in size, and if the real spins do too, no such factor holds.", "The remaining notes are on the crystal's structure and ground state.", "The ground state's moments on plutonium are the spins alone, without the orbital moments that spin–orbit coupling brings. The real moments on plutonium, and their order, may be quite different, or they may vanish.", "The magnetic order is undecided, since the lowest states are too close to rank with confidence."]}, "run_times": {"this_property": ["r²SCAN+rVV10 single point, 24 runs (spin-polarised): from 95 s (12 atoms, 60 k-points) to 90 min (24 atoms, 32 k-points) on 16 vCPUs (Intel Xeon), summing to 9.3 h.", "UppASD, classical Heisenberg Monte Carlo temperature scan with the model's ground state and spin waves (3 spins and 2 couplings per cell, supercells of some thousands of spins): 7 s on 16 vCPUs (AMD EPYC).", "Together these used 149 vCPU-hours."]}}